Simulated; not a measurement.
{"formula": "Ti5AgZn6", "space_group": "Immm", "property": "orbital make-up of the electronic states", "method": {"name": "r²SCAN, with Löwdin's projections of the states", "program": "our DFT code", "known_error": "In our tests on 61 crystals, our DFT code and VASP agreed within 0.05 eV on a centre and 1 point on a share nine times in ten, but another choice of orbitals often changes a share by 10 to 60% of itself, and typically moves a centre by 0.1 eV, or by 0.3 for an early metal's d and 0.7 for a metal's p."}, "notes": ["Our DFT code projects the states on free atoms' orbitals, made orthogonal by Löwdin's method, and our own script averages over energy, so counts and shares are approximate.", "A shell's centre is the mean energy of the middle 80% of its filled states, over all its element's atoms, and its marks are the means around their 10% and 90% points. Its count includes its share of the bonds, so a formally empty shell has one too.", "In our tests against measurement (in arXiv:1505.05245 and arXiv:2007.11150), r²SCAN put the d states of Zn and Cd 1.6 to 3.2 eV too high.", "Energies are from the Fermi level, and states are counted down to −12 eV, or −17 for Ti 3d and Zn 3d. A shell may have gaps between its marks, so its centre is a mean and needn't be a level. Weight in a distant band can pull a mark far out, and the centre too.", "Densities of states are of both spins, and are converged to about 5%, except beside narrow peaks and in dips. Those at the Fermi level are averaged over about 0.1 eV, so beside a steep edge they take in its tail.", "The rest of the states lies in shells that aren't named, such as most elements' outer s, or in no orbital, as between the atoms. Most metals' empty p shells aren't projected on, so their neighbours' counts and shares take in part of that weight.", "The remaining notes are on the crystal's structure and ground state.", "r²SCAN can give a metal moments that are too large, or that the real one lacks, and can choose the wrong order."], "caution": "The crystal's structure or ground state is in some doubt; see the notes after the results.", "structure": {"cell": {"a": 4.011, "b": 7.586, "c": 12.173}, "sites": [["Ti", "2a", 0, 0, 0], ["Ti", "4i", 0, 0, 0.3217], ["Ti", "4j", 0.5, 0, 0.1611], ["Ag", "2d", 0.5, 0, 0.5], ["Zn", "4h", 0, 0.2415, 0.5], ["Zn", "8l", 0, 0.2549, 0.1656]], "relaxed_in": "r²SCAN", "starting_structure": "a calculated one from the Alexandria database"}, "values": {"filled_shells": {"Ti 3d": {"electrons_per_atom": 3.2, "centre_eV": -1.39, "lower_mark_eV": -4.3, "upper_mark_eV": -0.3}, "Ag 4d": {"electrons_per_atom": 9.8, "centre_eV": -5.28, "lower_mark_eV": -6.6, "upper_mark_eV": -4.1}, "Zn 3d": {"electrons_per_atom": 9.9, "centre_eV": -7.3, "lower_mark_eV": -7.6, "upper_mark_eV": -6.9}}, "states_at_the_fermi_level_per_eV_per_atom": 0.53, "mean_states_per_eV_per_atom_in_ranges_from_the_fermi_level": {"−1.5 to 0 eV": 0.77, "−0.3 to 0 eV": 0.65, "0 to 0.3 eV": 0.43, "0 to 1.5 eV": 0.7}, "shares_at_the_fermi_level_percent": {"Ti 3d": 75, "Zn 3d": 1, "Ag 4d": 1, "the rest": 22}, "states_at_the_fermi_level_per_eV_per_atom_of_its_element": {"Ti 3d": 0.96, "Ag 4d": 0.085, "Zn 3d": 0.014}}, "ground_state": {"method": "r²SCAN", "program": "our DFT code", "energy_above_hull_meV_per_atom": 65, "magnetic_order": "antiferromagnetic", "kind_of_order_is_decided_in_this_method": false}, "notes_on_the_results": {"notes": ["Within 1.5 eV of the Fermi level the density of states, per eV and atom and averaged over about 0.1 eV, is highest (1.18) at +0.80 eV. Within 1.5 eV of the Fermi level it is lowest (0.33) at +0.35 eV.", "The remaining notes are on the crystal's structure and ground state.", "The crystal's relaxation moved far from the starting structure.", "The magnetic order is undecided, since the lowest states are too close to rank with confidence."]}, "run_times": {"this_property": ["Our DFT code, r²SCAN single point with density of states (24 atoms, 135 k-points, 864-point k-mesh for the density of states, spin-polarised): 1.8 min on 16 vCPUs (AMD EPYC)."]}}